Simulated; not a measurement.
{"molecule": "InEt2Cl", "what": "The cross section and rate for the ionisation of chlorodiethylindium by electrons, with its polarisability, in the gas", "formula": "C4H10ClIn", "ligands": {"Et": "ethyl"}, "about": "Each species is calculated as one molecule in vacuum, in its lowest form found. Molecules are chosen to fill series, and some have never been made.", "series": ["The ions of MEt2Cl, in the gas", "The ions of InClX2, in the gas", "The ions of InEt2X, in the gas", "The ions of InEtₙCl, in the gas", "The ions of InEt₃₋ₙClₙ, in the gas"], "method": {"structure": "The lowest form found of the neutral, a singlet, from starts that the learned potential OrbMol-v2 proposed. It was relaxed in ωB97X-D3(BJ), in PySCF.", "cross_section": "The binary-encounter-Bethe (BEB) model of Kim and Rudd (Phys. Rev. A 50, 3954), a formula with no fitted constant, on the binding and kinetic energies of Hartree–Fock orbitals from PySCF 2.15.1. Those are in def2-TZVP. The level with the largest share (100%) of the orbital that ωB97X-D3(BJ)'s ion lacks is moved to ωB97M-V's vertical ionisation energy, as is any that lies above that, and the others keep Hartree–Fock's energies, which are often too deep. The rates depend strongly on those levels, so they're rougher than the peak. It's the total over all the ions that a collision gives, but leaves out excitation followed by autoionisation. Orbitals of like energies are listed together. Atoms beyond Ne have that basis uncontracted, and SBKJC core potentials, after Huo and Kim (Chem. Phys. Lett. 319, 576). Ionisation from those cores is left out.", "on_G₀W₀'s_levels": "The same sum, on ωB97X-D3(BJ)'s orbitals in that basis, with their binding energies from PySCF's G₀W₀ (density-fitted, by analytic continuation), and with no level moved. Each estimates a band of the photoelectron spectrum, without spin–orbit coupling, though beyond about 20 eV a real band often breaks up into satellites. Levels that DFT puts deeper than 40 eV only keep DFT's energies, and are marked so. A level's make-up is Löwdin's, in the free atoms' orbitals.", "dipole_and_polarisability": "ωB97M-V without its VV10 term, in PySCF, with all electrons in x2c-TZVPPall and diffuse functions. The polarisability is the electronic part alone, from the dipole in small static fields."}, "checks_against_measurements": ["On 13 measured peak cross sections of main-group molecules (etchants, CO2 and halides of Si, Ga, Ge and Sn), BEB on Hartree–Fock's levels is off by a mean of 1.54 Å² (20.6%), and it misses the limits that were set beforehand (20% in values, 50% in their differences, and 85% of those with the right sign). Its mean signed error is -9.8%, and its largest is 3.71 Å². Its differences between related molecules are 38% off, and 10 of the 11 that are clearly not zero have the right sign. On those 13, BEB on G₀W₀'s levels is off by 22.7%, and misses the limits too. On 7 more (alcohols, oxides of nitrogen and C2H2), which are too few to judge, the two are off by 12.5% and 20.6%, or 16.1% and 19.5% with a rough value for SiMe4.", "The rates, and the cross sections away from the peak, aren't checked.", "On 240 measured photoelectron bands up to 20 eV, of 50 small closed-shell molecules with no metal (matched in order), G₀W₀ is off by a mean of 0.24 eV (1.6%) and at most 1.0 eV, which passes the limit of 3% that was set beforehand. On 58 measured first bands of closed shells, many with heavy atoms, G₀W₀ is off by a mean of 0.15 eV (1.3%) and at most 0.5 eV, which passes the limit of 3% that was set beforehand. Radicals' aren't checked.", "On 16 measured polarisabilities (of hydrides, halides, three metallocenes and OsO4), ωB97M-V is off by a mean of 0.31 Å³ (3.6%), which passes the limit of 6% that was set beforehand, as do its trends. It had no case like this one, so this counts as unchecked."], "vertical_ionisation_energy_eV": {"ωB97M-V": 9.15, "PBE0-D3(BJ)": 8.84, "r²SCAN-D4": 8.63, "B2GP-PLYP-D3(BJ)": 9.05, "CCSD(T)": 9.19}, "Hartree–Fock_orbitals_[binding_eV,kinetic_eV,electrons]": [[9.8, 32.7, 2, "moved to the ionisation energy"], [10.9, 29.3, 2], [11.5, 23.0, 4], [13.3, 27.8, 4], [13.5, 25.1, 2], [14.1, 31.9, 4], [15.8, 24.5, 4], [16.3, 24.2, 4], [22.5, 35.2, 4], [26.7, 63.0, 2], [27.3, 53.5, 2], [27.4, 61.6, 2], [28.1, 122.4, 4], [28.2, 100.3, 2], [28.7, 89.6, 2], [28.9, 74.5, 2], [97.5, 89.6, 6], [144.7, 59.7, 2], [305.4, 436.0, 8]], "BEB_cross_section_Å²": {"10 eV": 0.136, "12 eV": 0.7, "15 eV": 2.6, "20 eV": 6.77, "30 eV": 12.5, "50 eV": 17.4, "70 eV": 18.3, "100 eV": 17.8, "200 eV": 14.2, "500 eV": 8.41, "1000 eV": 5.13}, "its_peak": {"eV": 74, "Å²": 18.4}, "BEB_rate_coefficient_for_Maxwellian_electrons_m³_per_s": {"kT = 2 eV": {"value": 4.4e-16, "with_the_methods'_highest_and_lowest_ionisation_energies": [4.3e-16, 5.2e-16]}, "kT = 3 eV": {"value": 3.6e-15, "with_the_methods'_highest_and_lowest_ionisation_energies": [3.6e-15, 4e-15]}, "kT = 5 eV": {"value": 2.4e-14, "with_the_methods'_highest_and_lowest_ionisation_energies": [2.4e-14, 2.5e-14]}, "kT = 10 eV": {"value": 1.3e-13, "with_the_methods'_highest_and_lowest_ionisation_energies": [1.3e-13, 1.3e-13]}}, "on_G₀W₀'s_levels": {"G₀W₀_levels_[binding_eV,kinetic_eV,electrons,make-up]": [[9.3, 33.8, 2, "66% C 2p"], [10.4, 30.0, 2, "48% Cl 3p, 29% C 2p"], [10.8, 23.4, 4, "90% Cl 3p"], [12.6, 28.4, 4, "52% C 2p, 46% H 1s"], [12.9, 26.6, 2, "33% C 2p, 28% Cl 3p"], [13.2, 32.5, 4, "75% C 2p"], [14.8, 24.7, 4, "61% C 2p, 22% H 1s"], [15.3, 24.8, 4, "64% C 2p, 30% H 1s"], [20.1, 36.8, 4, "37% C 2s, 36% H 1s"], [23.0, 72.9, 2, "46% In 4d, 25% Cl 3s"], [23.8, 78.4, 4, "50% In 4d, 23% C 2s"], [24.5, 120.8, 4, "100% In 4d"], [24.7, 58.8, 2, "48% Cl 3s, 45% In 4d"], [24.7, 74.8, 4, "49% In 4d, 32% C 2s"], [85.3, 89.8, 6, "100% In 4p", "DFT's"], [128.4, 60.5, 2, "99% In 4s", "DFT's"], [279.5, 435.5, 8, "99% C 1s", "DFT's"]], "BEB_cross_section_Å²": {"10 eV": 0.105, "12 eV": 0.94, "15 eV": 3.32, "20 eV": 8.03, "30 eV": 14.5, "50 eV": 19.5, "70 eV": 20.5, "100 eV": 19.8, "200 eV": 15.6, "500 eV": 9.22, "1000 eV": 5.61}, "its_peak": {"eV": 71, "Å²": 20.5}, "BEB_rate_coefficient_for_Maxwellian_electrons_m³_per_s": {"kT = 2 eV": 5.4e-16, "kT = 3 eV": 4.5e-15, "kT = 5 eV": 2.9e-14, "kT = 10 eV": 1.5e-13}, "agreement": "Its first level, at 9.30 eV, is 2% above ωB97M-V's vertical ionisation energy. Its peak is 11% above that on Hartree–Fock's levels, and its rate at kT = 3 eV is 23% above theirs."}, "in_ωB97M-V": {"dipole_moment_D": 3.72, "mean_polarisability_Å³": 15.3}, "atoms_in_ωB97X-D3(BJ)_Å": "In 0.000 0.000 0.000; C -1.236 -0.532 2.771; C -0.912 -1.259 1.464; H -0.331 -0.111 3.236; H -1.706 -1.209 3.505; H -1.922 0.313 2.607; H -1.821 -1.691 1.011; H -0.233 -2.111 1.638; C 1.341 1.258 -2.470; C 0.780 -0.081 -1.986; H 0.572 2.046 -2.461; H 2.158 1.614 -1.824; H 1.734 1.184 -3.498; H 1.552 -0.870 -2.009; H -0.029 -0.438 -2.646; Cl 0.212 2.197 0.851", "run_times": ["ωB97X-D3(BJ) relaxations of a neutral species, with its vibrations, and its single points in four functionals and with spin–orbit coupling, and its ions at that structure, its Hartree–Fock orbitals and its dipole in small fields, in PySCF (16 atoms): 675 s on 8 vCPUs (AMD EPYC).", "ωB97X-D3(BJ) single points of a neutral and its cation, with the neutral's Hartree–Fock orbitals and G0W0 levels, in PySCF (16 atoms): 102 s on 8 vCPUs (Intel Xeon)."]}